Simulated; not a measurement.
{"formula": "KMnHfS3", "space_group": "Cmcm", "property": "relaxed structure and formation energy", "method": {"name": "r²SCAN", "program": "dft", "known_error": "On magnetic metals in our tests, it missed measured formation enthalpies by 0.08 eV per atom and volumes by 2% on average. Its competing phases and elements may have used any of our builds. Put on one zero, their energies agreed within 0.13 meV per atom in nine of ten, but about one magnetic run in fifty ended in another state."}, "notes": ["A learned potential took the relaxation's first steps, and DFT finished it. No distortion of lower symmetry was looked for, except any that an order of spins or orbitals brings, so the crystal may be unstable against one.", "The values with spin–orbit coupling rest on a further run, with no atom moved and the spins started along c. All the others leave it out.", "The hull is built from a list of measured and predicted phases of these elements, in the same method. Most of those were relaxed by a learned potential and then loosely by DFT, which in a few left the potential's cell as it was.", "In our tests the cohesive energies of 22 transition metals missed by 0.4 eV per atom on average, and a compound carries its elements' errors in proportion.", "The states at the Fermi level are averaged over about 0.1 eV.", "A label such as S1 counts that element's sites, in the structure's order.", "Our list of phases has no other structure of this formula, so none was compared.", "Without a U, r²SCAN can turn an insulating sulfide or selenide with moments into a metal, as r²SCAN did GaV₄S₈ in our tests, though most such metals had no gap in HSE06 either.", "r²SCAN can give a metal moments that are too large, or that the real one lacks, and can choose the wrong order."], "caution": "Some of these results are doubtful; see the notes after them.", "values": {"formation_energy_eV_per_atom": -1.514, "energy_above_hull_meV_per_atom": 34, "cohesive_energy_eV_per_atom": 4.73, "band_gap_eV": 0.0, "states_at_fermi_level_per_eV_per_atom": 0.21, "unenhanced_sommerfeld_coefficient_mJ_per_K2_per_mol_of_atoms": 0.5, "density_g_per_cm3": 4.61, "volume_Å3_per_atom": 22.14, "magnetic_order": "ferromagnetic", "kind_of_order_is_decided_in_this_method": false, "net_moment_μB_per_formula_unit": 4.0, "formation_energy_with_spin_orbit_eV_per_atom": -1.512, "band_gap_with_spin_orbit_eV": 0.0, "states_at_fermi_level_with_spin_orbit_per_eV_per_atom": 0.21, "dimensions_of_bonding": 3, "is_polar": false, "nearest_neighbours_Å": {"Mn–S": 2.32, "Hf–S": 2.61, "K–S": 3.18}, "neighbours": {"K": "8 S (2 at 3.18, 2 at 3.38 and 4 at 3.39 Å)", "Mn": "4 S (2 at 2.32 and 2 at 2.37 Å) and 4 Hf at 3.16 Å [MnS₄ tetrahedron, angles 106 to 119°]", "Hf": "6 S at 2.61 Å and 4 Mn at 3.16 Å [HfS₆ octahedron]", "S1": "2 Mn at 2.37 Å (106° apart), 2 Hf at 2.61 Å and 2 K at 3.18 Å", "S2": "1 Mn at 2.32 Å, 2 Hf at 2.61 Å and 3 K (1 at 3.38 and 2 at 3.39 Å)"}, "shortest_distances_of_other_pairs_Å": {"K–Mn": 3.67, "K–K": 3.78, "Mn–Mn": 3.78, "Hf–Hf": 3.78}, "lowest_mixture_of_other_formulas": [{"formula": "KHf2S4", "space_group": "P2/m", "share_of_atoms": 0.583, "formation_energy_eV_per_atom": -1.818, "structure_is_by_analogy": true}, {"formula": "K2Mn3S4", "space_group": "P2/c", "share_of_atoms": 0.375, "formation_energy_eV_per_atom": -1.301, "structure_is_from": "the Materials Project"}, {"formula": "Mn", "share_of_atoms": 0.042}], "energy_above_that_mixture_meV_per_atom": 34}, "structure": {"cell": {"a": 3.779, "b": 14.263, "c": 9.858}, "sites": [["K", "4c", 0, 0.2602, 0.25], ["Mn", "4c", 0, 0.5394, 0.25], ["Hf", "4a", 0, 0, 0], ["S", "4c", 0, 0.9397, 0.25], ["S", "8f", 0, 0.3785, 0.5473]], "relaxed_in": "r²SCAN", "before_relaxation": {"source": "a calculated one from the Open Quantum Materials Database", "space_group": "Cmcm", "cell": {"a": 3.766, "b": 14.396, "c": 9.786}, "sites": [["K", "4c", 0, 0.2557, 0.25], ["Mn", "4c", 0, 0.5348, 0.25], ["Hf", "4a", 0, 0, 0], ["S", "4c", 0, 0.9362, 0.25], ["S", "8f", 0, 0.3803, 0.5502]]}}, "notes_on_the_results": {"notes": ["Through its 4 S, Mn shares edges with 4 Hf, and corners with 2 Mn (Mn–S–Mn 106°). Through its 6 S, Hf shares edges with 4 Mn and 2 Hf, and corners with 2 Hf (Hf–S–Hf 141°). That count leaves out K.", "The formation energy is relative to bcc K, antiferromagnetic δ-Mn (lower in r²SCAN than its usual form), hcp Hf and orthorhombic S₈.", "The magnetic order is undecided, since the lowest states are too close to rank with confidence.", "It has no gap, as the valence and conduction bands overlap, by at least 0.63 eV.", "With spin–orbit coupling it has no gap, as the valence and conduction bands, of both spins together, overlap by at least 0.63 eV. Without it there is none, as they overlap by at least 0.63 eV. The two overlaps come from different k-points, so a change in them needn't all be the coupling's."]}, "run_times": {"relaxation_and_ground_state": ["The learned potential PET-OMat, first guess at the structure, which DFT may not use (12 atoms): 6 s on 4 vCPUs (AMD EPYC).", "r²SCAN single point, 4 runs (12 atoms, spin-polarised): from 13 s to 41 s (both of those: 120 k-points, light settings) on 4 vCPUs, summing to 1.7 min.", "r²SCAN single point, 13 runs (spin-polarised): from 7 s (12 atoms, 180 k-points, light settings) to 2.1 min (48 atoms, 48 k-points, light settings) on 16 vCPUs, summing to 7.4 min.", "r²SCAN relaxation (12 atoms, 144 k-points, spin-polarised, 6 steps): 24 s on 16 vCPUs (Intel Xeon).", "r²SCAN single point with band energies, 4 runs (12 atoms, 432 k-points, spin-polarised): from 15 s (bands at 25 k-points) to 57 s (bands at 181 k-points) on 16 vCPUs, summing to 2.7 min.", "r²SCAN single point with density of states (12 atoms, 80 k-points, 640-point k-mesh for the density of states, spin-polarised): 14 s on 16 vCPUs (AMD EPYC).", "r²SCAN+SOC single point with density of states (12 atoms, 80 k-points, 640-point k-mesh for the density of states): 86 s on 16 vCPUs (Intel Xeon).", "r²SCAN+SOC single point with band energies (12 atoms, 80 k-points, bands at 17 k-points): 49 s on 16 vCPUs (Intel Xeon).", "Together these used 3.6 vCPU-hours."]}}